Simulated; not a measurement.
{"formula": "YNb2B6", "space_group": "P6/mmm", "property": "electric field gradients and quadrupole couplings", "method": {"name": "r²SCAN", "program": "dft", "known_error": "In our tests on 74 crystals, 83 quadrupole couplings of various elements lay typically 10% from the measured ones, and within 25% four times in five, though small ones can be far off."}, "notes": ["The gradients are for atoms at rest. Vzz is the tensor's principal value of largest size. A coupling is the size of eQVzz/h, for the isotope's tabulated quadrupole moment Q (Stone, IAEA, INDC(NDS)-0833, 2021)."], "caution": "Some of these results are doubtful; see the notes after them.", "values": {"sites": {"Y": {"Vzz_1e21_V_per_m2": 1.36, "asymmetry": 0.0}, "Nb": {"Vzz_1e21_V_per_m2": 5.86, "asymmetry": 0.0, "isotope": "93Nb", "quadrupole_coupling_size_MHz": 45.3, "highest_NQR_line_MHz": 7.55}, "B": {"Vzz_1e21_V_per_m2": -0.44, "asymmetry": 0.03, "Vzz_axis": "at right angles to c (towards a neighbouring B)", "isotope": "11B", "quadrupole_coupling_size_MHz": 0.431, "highest_NQR_line_MHz": 0.216}}}, "structure": {"cell": {"a": 5.453, "c": 3.497}, "sites": [["Y", "1a", 0, 0, 0], ["Nb", "2c", "1/3", "2/3", 0], ["B", "6k", 0.3392, 0, 0.5]], "relaxed_in": "r²SCAN", "starting_structure": "a calculated one from the Alexandria database"}, "ground_state": {"method": "r²SCAN", "program": "dft", "energy_above_hull_meV_per_atom": 47, "magnetic_order": "none"}, "notes_on_the_results": {"notes": ["Among the atoms of B, Vzz lies along 3 different directions.", "By Löwdin's projections, B's p orbital along the axis of Vzz holds 0.86 electrons, and the two across it 0.85 each on average. These counts move charge from anions to cations, so they compare only between sites with like neighbours, and to about 0.03 electron. In our tests an imbalance of under 0.2 electron followed the gradient poorly.", "At Y and Nb, a coarser mesh of k-points may change the gradient by up to a quarter, or by 0.04 × 10²¹ V/m² where it is small."]}, "run_times": {"this_property": ["r²SCAN single point with electric field gradients (9 atoms, 5,175 k-points): 7 s on 16 vCPUs (AMD EPYC).", "r²SCAN single point with electric field gradients (9 atoms, 2,592 k-points): 9 s on 4 vCPUs (AMD EPYC).", "r²SCAN single point (9 atoms, 1,134 k-points): 9 s on 4 vCPUs (AMD EPYC).", "Together these used 3.1 vCPU-minutes."]}}